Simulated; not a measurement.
{"formula": "Fe3Pd12Au", "space_group": "P4/mmm", "property": "Bader charges", "method": {"name": "r²SCAN, with Bader's analysis of the density", "program": "our DFT code", "known_error": "In our tests on over 100 crystals, our DFT code's and VASP's mean charges of an element differed by 0.01 e in the median, and by about 0.3 e at most, in perchlorates, where our DFT code's match a calculation with all the electrons."}, "notes": ["Sites are numbered by element in the order of the structure's list, and are given only where an element's atoms differ by 0.05 e or more.", "A Bader charge is not an oxidation state: in a salt it's usually smaller, and in an alloy it also counts how the atoms share the space.", "Our own script averages the atoms' charges, and gives any maximum of the density on a bond between two like atoms of a non-metal or metalloid to those atoms.", "Electrons between the atoms, as in an electride, count as an atom's unless the density has a maximum there.", "The values leave out spin–orbit coupling.", "The remaining notes are on the crystal's structure and ground state.", "r²SCAN puts the magnetic metals Cr, Fe and Co too low in energy beside many of their compounds, so one that has been made can seem unstable, most of all where that element is among its competing phases.", "r²SCAN can give a metal moments that are too large, or that the real one lacks, and can choose the wrong order."], "values": {"mean_charges_e": {"Fe": 0.85, "Pd": -0.2, "Au": -0.19}, "charges_of_unlike_sites_e": {"Pd1": -0.27, "Pd2": 0.01, "Pd3": -0.24, "Pd4": -0.27, "Pd5": -0.13}, "mean_basin_volumes_Å3": {"Fe": 10.7, "Pd": 15.4, "Au": 17.4}}, "structure": {"cell": {"a": 3.886, "c": 15.552}, "sites": [["Fe", "1a", 0, 0, 0], ["Fe", "2g", 0, 0, 0.2491], ["Pd", "1c", 0.5, 0.5, 0], ["Pd", "1d", 0.5, 0.5, 0.5], ["Pd", "2h", 0.5, 0.5, 0.245], ["Pd", "4i", 0, 0.5, 0.1227], ["Pd", "4i", 0, 0.5, 0.3665], ["Au", "1b", 0, 0, 0.5]], "relaxed_in": "r²SCAN", "starting_structure": "a calculated one from the Alexandria database"}, "ground_state": {"method": "r²SCAN", "program": "our DFT code", "energy_above_hull_meV_per_atom": 7, "magnetic_order": "ferromagnetic"}, "run_times": {"this_property": ["Our DFT code, r²SCAN single point with Bader charges (16 atoms, 1,152 k-points, spin-polarised): 2.5 min on 16 vCPUs (Intel Xeon)."]}}